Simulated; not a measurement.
{"material": "amorphous In₅₁Zn₄₉ oxide", "family": "amorphous oxide semiconductors", "design": {"base": "Zn", "second": "In", "second_percent": 51, "third": null, "third_percent": 0, "fourth": null, "fourth_percent": 0}, "nominal_atomic_percent": {"In": 22.62, "O": 55.65, "Zn": 21.73}, "method": "One cell of this glass, which learned potentials quenched from the melt and DFT then relaxed. One cell's values scatter about the glass's. Springs kept the hot anions from pairing. So fast a quench leaves more disorder than a real glass has, and the composition may really crystallise or unmix. VASP then calculated the cells in r²SCAN+rVV10 at one k-point, without spin. A cell counts as relaxed if no force is over 0.15 eV/Å. A learned potential proposes how the ions follow a strain or a field, and directions in which it slides are pinned. That can leave one cell's modulus a fifth too high. The moduli are Voigt's averages, an upper bound. Neighbours are counted within 1.32 times the cation's usual distance to its three nearest anions, and their means are over the cations. The mean bond length averages each kind of bond's median. The formation energy is from the elements' crystals and molecules, whose runs had their own cutoff and k-meshes, with no correction. The electrons' responses are plain r²SCAN's. ε∞ is from our DFT code, by perturbation theory on a 3×3×3 mesh, with the cells as VASP had relaxed them. The ions' part of κ is VASP's, with Born charges from a finite field at one k-point. The spectrum is VASP's, of independent electrons on a 3×3×3 mesh, with the empty bands raised by HSE06's shift. Tauc's line is fitted where α is 30,000 to 200,000 per cm, and no gap is given where it ends well below the cells' lowest transitions. The index is at 633 nm, from our DFT code's ε∞, with that spectrum's dispersion.", "check_against_measurements": {"summary": "Against measurements on dense films and bulk glasses of oxides and oxynitrides, this method's mean error, and its root-mean-square error in a change, were: density 1% low and 5% (45 cases); Young's modulus 18% low and 21% (29 cases); index 1% high and 3% (34 cases); dielectric constant κ 3% low and 37% (76 cases); Tauc gap 13% low and 23% (31 cases, and 1 with no value). Over amorphous materials of all sorts, they were 1% high and 2% for 50 bond lengths, and 1% high and 13% for 53 coordination numbers. No formation energy or thermal conductivity was compared. Those cases had ε∞ from VASP's finite field at one k-point, so the index and κ with our DFT code's ε∞ haven't been compared with measurements.", "properties": {"density": {"bar": "met", "least_change_taken_as_resolved": "12%"}, "Young's modulus": {"bar": "missed, with an error in a change of 21% (23% among films), against a bar of 11% and 64% for predicting no change", "least_change_taken_as_resolved": "26%"}, "refractive index": {"bar": "missed, with an error in a change of 4.1% among films, against a bar of 3.5% and 19% for predicting no change", "least_change_taken_as_resolved": "7%"}, "dielectric constant κ": {"bar": "missed, with an error in a change of 37% (45% among films), against a bar of 15% and 90% for predicting no change", "least_change_taken_as_resolved": "57%"}, "mean bond length": {"bar": "missed, with an error in a change of 2.7% among films, against a bar of 2% and 22% for predicting no change", "least_change_taken_as_resolved": "4%"}, "mean coordination number": {"bar": "missed, with an error in a change of 13% (15% among films), against a bar of 10% and 69% for predicting no change", "least_change_taken_as_resolved": "17%"}}}, "atoms_in_the_cell": {"In": 22, "O": 54, "Zn": 21}, "density_g_per_cm3": 6.208, "youngs_modulus_gpa": 94.137, "mean_coordination": 4.698, "mean_bond_length_angstrom": 2.08, "formation_energy_ev_per_atom": -1.644, "static_dielectric_constant": 13.91, "refractive_index": 2.201, "bulk_modulus_gpa": 92.148, "shear_modulus_gpa": 35.397, "electronic_dielectric_constant": 4.461, "hse06_gap_between_levels_at_gamma_ev": 2.17, "failures": [], "structure_from_the_learned_potential": {"cubic_cell_side_angstrom": 10.864, "positions_angstrom": {"In": [[6.561, 3.162, 8.094], [3.49, 6.084, 9.179], [6.483, 1.914, 2.535], [1.828, 0.876, 1.225], [6.605, 8.33, 9.28], [2.553, 8.468, 6.731], [8.293, 1.625, 5.314], [2.377, 5.765, 4.355], [6.258, 5.237, 0.294], [5.099, 0.201, 7.459], [9.659, 0.862, 2.592], [7.425, 8.428, 2.467], [2.305, 8.698, 2.934], [7.731, 9.061, 5.905], [5.436, 5.742, 3.233], [0.435, 3.028, 4.444], [5.544, 6.18, 6.676], [7.34, 0.16, 10.79], [8.219, 4.907, 5.349], [8.89, 6.294, 8.429], [5.134, 2.883, 5.252], [0.086, 4.132, 1.452]], "O": [[0.487, 2.432, 0.208], [4.917, 4.164, 6.969], [1.287, 5.32, 0.191], [10.387, 4.912, 8.364], [3.048, 9.912, 1.425], [7.473, 6.512, 10.013], [6.761, 6.535, 1.892], [10.041, 7.58, 9.911], [3.772, 7.093, 5.652], [6.695, 10.424, 8.842], [8.641, 8.561, 4.195], [4.744, 1.892, 8.748], [0.942, 9.672, 7.05], [4.657, 1.7, 3.584], [2.527, 4.18, 8.66], [5.586, 9.069, 3.119], [7.781, 0.581, 3.529], [3.585, 1.477, 6.272], [6.497, 1.688, 6.553], [7.131, 3.283, 4.453], [4.1, 4.395, 4.053], [5.749, 9.475, 6.217], [6.635, 9.122, 0.471], [9.552, 3.308, 5.883], [6.477, 3.435, 10.163], [1.552, 4.359, 2.918], [9.374, 8.018, 1.679], [5.086, 7.148, 8.435], [1.683, 0.1, 10.058], [4.223, 5.265, 0.071], [8.516, 2.287, 8.747], [6.381, 3.986, 2.055], [6.57, 6.323, 4.915], [2.604, 7.587, 10.525], [0.38, 1.517, 7.884], [1.022, 7.431, 3.906], [2.96, 9.654, 4.699], [1.891, 1.642, 3.286], [0.134, 10.451, 1.662], [9.037, 4.662, 0.681], [5.582, 0.847, 0.89], [3.507, 6.832, 2.761], [3.463, 9.836, 8.196], [1.522, 4.37, 5.675], [8.815, 10.752, 6.498], [7.477, 5.033, 7.329], [10.397, 1.06, 4.632], [3.201, 2.552, 0.801], [9.85, 2.979, 2.845], [7.883, 7.895, 7.601], [9.291, 5.557, 3.715], [9.336, 10.617, 10.012], [8.248, 1.645, 1.061], [1.879, 6.813, 7.957]], "Zn": [[8.272, 4.339, 2.571], [1.184, 5.043, 7.396], [8.443, 3.05, 10.572], [1.884, 0.255, 8.042], [4.975, 9.996, 1.592], [3.42, 2.872, 7.627], [2.802, 6.142, 1.127], [10.015, 7.348, 3.527], [8.991, 6.597, 0.468], [4.808, 2.279, 10.627], [10.146, 9.235, 0.292], [2.766, 9.407, 10.129], [0.882, 6.853, 9.765], [8.533, 0.306, 8.296], [10.079, 3.073, 7.75], [4.739, 8.758, 4.764], [3.223, 3.093, 2.735], [2.051, 3.532, 10.393], [10.78, 10.809, 6.071], [10.794, 1.067, 9.773], [3.109, 0.713, 4.497]]}}, "structure_relaxed_by_dft": {"cubic_cell_side_angstrom": 10.841, "positions_angstrom": {"In": [[6.549, 3.153, 8.079], [3.472, 6.069, 9.164], [6.465, 1.901, 2.52], [1.837, 0.881, 1.228], [6.575, 8.315, 9.251], [2.556, 8.452, 6.722], [8.282, 1.614, 5.291], [2.386, 5.75, 4.361], [6.247, 5.225, 0.293], [5.083, 0.21, 7.442], [9.647, 0.841, 2.58], [7.43, 8.425, 2.453], [2.267, 8.692, 2.934], [7.69, 9.045, 5.864], [5.42, 5.761, 3.218], [0.434, 3.023, 4.432], [5.549, 6.172, 6.667], [7.317, 0.166, 10.758], [8.218, 4.905, 5.34], [8.868, 6.296, 8.401], [5.125, 2.881, 5.235], [0.072, 4.14, 1.459]], "O": [[0.47, 2.43, 0.223], [4.91, 4.16, 6.955], [1.27, 5.319, 0.193], [10.357, 4.909, 8.337], [3.033, 9.89, 1.435], [7.446, 6.502, 9.977], [6.784, 6.52, 1.89], [10.002, 7.568, 9.864], [3.764, 7.065, 5.642], [6.68, 10.406, 8.819], [8.631, 8.532, 4.181], [4.727, 1.892, 8.725], [0.936, 9.633, 7.055], [4.65, 1.683, 3.58], [2.506, 4.175, 8.646], [5.586, 9.035, 3.115], [7.759, 0.546, 3.512], [3.565, 1.471, 6.261], [6.488, 1.686, 6.528], [7.13, 3.28, 4.43], [4.1, 4.392, 4.044], [5.715, 9.46, 6.202], [6.634, 9.103, 0.474], [9.54, 3.304, 5.863], [6.466, 3.422, 10.142], [1.542, 4.372, 2.919], [9.382, 7.997, 1.676], [5.059, 7.132, 8.415], [1.708, 0.138, 10.039], [4.209, 5.26, 0.081], [8.498, 2.271, 8.73], [6.336, 3.973, 2.049], [6.568, 6.317, 4.9], [2.585, 7.577, 10.506], [0.366, 1.496, 7.844], [1.027, 7.405, 3.929], [2.941, 9.622, 4.7], [1.884, 1.657, 3.278], [0.166, 10.401, 1.678], [9.005, 4.654, 0.681], [5.56, 0.841, 0.883], [3.501, 6.838, 2.764], [3.472, 9.807, 8.185], [1.543, 4.33, 5.673], [8.79, 10.719, 6.471], [7.469, 5.014, 7.314], [10.382, 1.05, 4.618], [3.19, 2.557, 0.811], [9.821, 2.961, 2.838], [7.833, 7.865, 7.555], [9.305, 5.518, 3.706], [9.321, 10.593, 9.995], [8.232, 1.634, 1.064], [1.873, 6.8, 7.931]], "Zn": [[8.236, 4.31, 2.577], [1.173, 5.042, 7.37], [8.436, 3.039, 10.553], [1.899, 0.261, 8.025], [4.96, 9.962, 1.584], [3.394, 2.882, 7.599], [2.786, 6.143, 1.137], [10.003, 7.32, 3.523], [8.952, 6.588, 0.47], [4.794, 2.287, 10.605], [10.142, 9.206, 0.285], [2.769, 9.396, 10.108], [0.867, 6.828, 9.737], [8.532, 0.292, 8.269], [10.056, 3.066, 7.731], [4.723, 8.715, 4.745], [3.23, 3.102, 2.73], [2.037, 3.523, 10.373], [10.764, 10.804, 6.087], [10.77, 1.067, 9.753], [3.094, 0.704, 4.485]]}}, "run_times": ["melt and quench on the learned potential PET-MAD-S 1.6, 3 runs (97 atoms): 8,099 to 8,819 s each on 4 vCPUs (AMD EPYC).", "r²SCAN response to a field in our DFT code, 4 runs (97 to 99 atoms): 25 to 34 s each on one H100."]}